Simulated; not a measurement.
{"formula": "Mn3Pd4Ag", "space_group": "Pmmm", "property": "magnetocrystalline anisotropy and orbital moments", "method": {"name": "r²SCAN with spin–orbit coupling, in the projected form, by second variation, summed by tetrahedra", "program": "dft", "known_error": "On 20 ferromagnetic metals in our tests, given their measured structures and orders, it had the measured easy direction for 16 and the anisotropy constant within a factor of two for 10, but another order can reverse its sign. r²SCAN has no unique form for spins that can tilt. On 60 random magnets with small cells, in the DFT code but with smearing, older PAW data and coarser k-meshes, the spin–orbit part in its multicollinear form, which we trust less, differed from the projected form's by a median of 21%, and had the other sign for 6. In the projected form, second variation came within 10% of self-consistent runs for 56 of the 58 of those that had both."}, "notes": ["The anisotropy field is 2K/M, the magnetic hardness is √(K/μ₀M²), and the bound on the energy product is for a coercivity as large as that field.", "The anisotropy is for 0 K, and includes the dipolar energy. We haven't tested the orbital moments against measurements.", "The remaining notes are on the crystal's structure and ground state.", "r²SCAN can give a metal moments that are too large, or that the real one lacks, and can choose the wrong order.", "r²SCAN's large moments on Mn made several metals' volumes over 5% too large in our tests."], "structure": {"cell": {"a": 3.635, "b": 4.08, "c": 8.144}, "sites": [["Mn", "1a", 0, 0, 0], ["Mn", "2r", 0, 0.5, 0.2509], ["Pd", "1f", 0.5, 0.5, 0], ["Pd", "1h", 0.5, 0.5, 0.5], ["Pd", "2s", 0.5, 0, 0.2415], ["Ag", "1c", 0, 0, 0.5]], "relaxed_in": "r²SCAN", "starting_structure": "a calculated one from the Alexandria database"}, "values": {"anisotropy_constant_MJ_per_m3": 0.28, "anisotropy_energy_meV_per_magnetic_atom": 0.07, "easy_axis": "b", "hard_axis": "a", "direction_is_clear_of_the_k_point_error": true, "anisotropy_field_T": 1.5, "magnetic_hardness_parameter": 1.3, "bound_on_the_energy_product_kJ_per_m3": 41, "spin_magnetisation_T": 0.46, "orbital_moments_μB": {"spins along b": {"Mn1": 0.014, "Mn2": 0.011, "Pd1": 0.0, "Pd2": 0.005, "Pd3": 0.008, "Ag": 0.006}, "spins along c": {"Mn1": 0.011, "Mn2": 0.011, "Pd1": 0.003, "Pd2": 0.01, "Pd3": 0.003, "Ag": 0.005}}}, "ground_state": {"method": "r²SCAN", "program": "dft", "energy_above_hull_meV_per_atom": 12, "magnetic_order": "ferrimagnetic"}, "notes_on_the_results": {"notes": ["In the calculated order, spins are opposed in all of the Mn1–Mn2 pairs at 2.89 Å and in none of the Mn1–Mn1 pairs at 3.63 Å. An element's sites are numbered as they come in the structure. The real crystal's pattern can be another.", "Spin–orbit coupling is added to the collinear state by second variation. In r²SCAN the spin moments within atomic spheres are Mn1 −4.11, Mn2 4.21, Pd2 0.13, Pd3 0.07, Ag 0.05 μB.", "The easiest direction is b. Spins along c cost 0.070 meV per magnetic atom more, and along a, the hardest, 0.115. The barrier between the first two is K = 0.279 MJ/m³, to within about 0.024 from the k-points and how they are summed.", "In meV per magnetic atom, the energy along c less that along b is made of +0.054 from spin–orbit coupling in second variation with smearing, −0.004 from removing the smearing and +0.020 from the dipolar fields between the atoms (without a sample's shape). Half the change in each element's spin–orbit energy is Mn +0.025, Pd +0.015, Ag +0.013. That splits what two elements cause together equally between them, and would add up to the first part if second order were exact.", "Orbital moments are means over a site's atoms, projected on orthogonalised (Löwdin) atomic orbitals, in second variation, and positive where parallel to the atom's spin.", "The dipolar part is summed over the spin density of the run without spin–orbit coupling. It leaves out each atom's field on itself, taking an atom to be all the points that lie nearest to it.", "In its projected form, r²SCAN sees the spin density only along the direction that is being tested, so a tilt of the spins away from that direction has no exchange field.", "The finest k-mesh has 3,600 points. The directions' energies are summed on it by tetrahedra, which have no smearing but converge more slowly with the k-mesh. The density, the spin and orbital moments and the elements' shares have a Gaussian smearing of 0.1 eV. The PAW data and the cutoff, of 528 eV, are the defaults of the DFT code."]}, "run_times": {"this_property": ["r²SCAN single point (8 atoms, 450 k-points, spin-polarised): 17 s on 4 vCPUs (AMD EPYC).", "NumPy and SciPy, dipolar sum over the spin density: 2 s on 4 vCPUs (AMD EPYC).", "r²SCAN single point with force-theorem magnetic anisotropy, continued from the converged state (8 atoms, 450 k-points, 3,600-point k-mesh for the non-self-consistent bands, spin-polarised): 3.5 min on 4 vCPUs (AMD EPYC).", "Together these used 15 vCPU-minutes."]}}